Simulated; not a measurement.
{"formula": "SrGaGe", "space_group": "Imm2", "property": "relaxed structure and formation energy", "method": {"name": "r²SCAN", "program": "dft", "known_error": "On alloys and other crystals with few anions or none in our tests, it missed measured formation enthalpies by 0.05 eV per atom and volumes by 1.5% on average. Its competing phases and elements may have used any of our builds. Put on one zero, their energies agreed within 0.13 meV per atom in nine of ten, but about one magnetic run in fifty ended in another state."}, "notes": ["The hull is built from a list of measured and predicted phases of these elements, in the same method. Most of those were relaxed by a learned potential and then loosely by DFT, which in a few left the potential's cell as it was.", "The states at the Fermi level are averaged over about 0.1 eV.", "A label such as Sr1 counts that element's sites, in the structure's order.", "The formation energy is relative to fcc Sr (ferromagnetic in r²SCAN, unlike the real metal; the moments lower that metal by about 8 meV per Sr atom), α-Ga and diamond Ge."], "structure": {"cell": {"a": 4.272, "b": 9.443, "c": 7.393}, "sites": [["Sr", "2a", 0, 0, 0], ["Sr", "2b", 0, 0.5, 0.0077], ["Ga", "4d", 0, 0.2263, 0.3355], ["Ge", "4d", 0, 0.2431, 0.6699]], "relaxed_in": "r²SCAN", "before_relaxation": {"source": "a calculated one from the Alexandria database", "space_group": "Imm2", "cell": {"a": 4.362, "b": 9.401, "c": 7.501}, "sites": [["Sr", "2a", 0, 0, 0], ["Sr", "2b", 0, 0.5, 0.0125], ["Ga", "4d", 0, 0.22, 0.337], ["Ge", "4d", 0, 0.2425, 0.6727]]}}, "values": {"formation_energy_eV_per_atom": -0.615, "energy_above_hull_meV_per_atom": 20, "cohesive_energy_eV_per_atom": 3.45, "band_gap_eV": 0.0, "states_at_fermi_level_per_eV_per_atom": 0.37, "unenhanced_sommerfeld_coefficient_mJ_per_K2_per_mol_of_atoms": 0.87, "density_g_per_cm3": 5.12, "volume_Å3_per_atom": 24.86, "magnetic_order": "none", "dimensions_of_bonding": 3, "is_polar": true, "nearest_neighbours_Å": {"Ga–Ge": 2.48, "Sr–Ga": 3.27}, "neighbours": {"Sr1": "6 Ga (2 at 3.27 and 4 at 3.57 Å) and 6 Ge (2 at 3.35 and 4 at 3.47 Å)", "Sr2": "6 Ga (4 at 3.28 and 2 at 3.54 Å) and 6 Ge (4 at 3.36 and 2 at 3.48 Å)", "Ga": "3 Ge at 2.48 Å and 6 Sr at 3.27 to 3.57 Å", "Ge": "3 Ga at 2.48 Å and 6 Sr at 3.35 to 3.48 Å"}, "lowest_mixture_of_other_formulas": [{"formula": "Sr3Ga4Ge2", "space_group": "C2/m", "share_of_atoms": 0.75, "formation_energy_eV_per_atom": -0.642, "structure_is_from": "Alexandria"}, {"formula": "SrGe2", "space_group": "P-3m1", "share_of_atoms": 0.25, "formation_energy_eV_per_atom": -0.572, "structure_is_from": "the Materials Project"}], "energy_above_that_mixture_meV_per_atom": 9}, "notes_on_the_results": {"notes": ["DFT reaches this structure both by itself and after a learned potential has taken the relaxation's first steps. No distortion of lower symmetry was looked for, except any that an order of spins or orbitals brings, so the crystal may be unstable against one.", "The crystal lies 20 meV per atom above another structure of this formula, one from the Materials Project in space group P6_3/mmc. That structure has a formation energy of −0.636 eV per atom and 24.9 Å³ per atom, and is listed with 12 atoms in its primitive cell. On its own mesh of k-points, that structure's gap is zero in r²SCAN. The Materials Project or the COD lists a sample in that space group.", "No moments survive from a start with parallel spins."]}, "run_times": {"relaxation_and_ground_state": ["The learned potential PET-MAD, first guess at the structure, which DFT may not use (6 atoms): 16 s on 4 vCPUs (AMD EPYC).", "r²SCAN single point, 5 runs (6 atoms): from 11 s (256 k-points, light settings) to 27 s (576 k-points) on 4 vCPUs (Intel Xeon), summing to 87 s.", "r²SCAN relaxation, 2 runs (6 atoms): 17 s (96 k-points, 6 steps) and 46 s (288 k-points, 8 steps) on 4 vCPUs (Intel Xeon).", "r²SCAN single point with band energies (6 atoms, 288 k-points, bands at 244 k-points): 11 s on 16 vCPUs (Intel Xeon).", "Together these used 14 vCPU-minutes."]}}